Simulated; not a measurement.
{"material": "amorphous Si₃₉Hf₃₇Al₂₄ oxide", "nominal_atomic_percent": {"Al": 8.33, "Hf": 12.85, "O": 65.28, "Si": 13.54}, "how_its_cells_were_made": "The learned potential PET-MAD-S 1.6 cooled 6 melts of about 101 atoms (starting temperature 4100 to 4500 K) at 90 to 98 K/ps, with its pressure corrected to DFT's, to 45% of their starting temperature, and then to 300 K in a few ps. VASP, in r²SCAN+rVV10 without spin, then relaxed each glass's atoms and volume at 0 K. Springs kept the hot anions from pairing. So fast a quench leaves more disorder than a real glass has, and the composition may really crystallise or unmix.", "cells": 6, "density": {"method": "The volume that VASP's r²SCAN+rVV10 gave after the learned potential's quench.", "known_error": "It was 4% from the measured density (root mean square) in 45 oxide glasses and dense films.", "g_per_cm3": 5.01}, "thermal_conductivity": {"method": "Calculated by the harmonic theory of Allen and Feldman, in r²SCAN+rVV10 without spin, by our plane-wave PAW DFT code. That relaxed each cell's atoms again at its volume, to 0.003 eV/Å, and found its force constants by perturbation theory, at 500 eV and Γ. They were interpolated to 4×4×4 wavevectors, with the long-ranged forces of the Born charges. A mode's diffusivity sums its couplings to the others by the heat flux, and we gave that sum's delta function a Gaussian's standard deviation of 1.3 to 1.4 meV, which is four spacings of the lower half of the modes. The modes have Bose–Einstein statistics, and the structure is frozen at every temperature. Anharmonicity, the long free paths of sound waves, any electrons' heat and a film's interfaces are left out.", "known_error": "It usually reads low, and it failed its check on films. For about 55 bulk oxide glasses at room temperature, it gave a median 0.8 of the measured value, and 0.65 to 1.1 for eight in ten. About a quarter of those were measured as diffusivities, which we multiplied by our own heat capacities. For 19 oxide and nitride films the median was 0.8 too, but that range was 0.5 to 1.6, and it predicted the changes between one laboratory's films no better than assuming none. In–Zn and In–Ga–Zn oxides read 0.45 to 0.75, and no oxide of Hf or Zr could be checked. Other temperatures are nearly unchecked, and the cold values can be much lower still, as Si₃N₄'s was at 100 K.", "numerical_tests": "In tests on three to fourteen oxide cells each, other k-points, a higher cutoff or HSE06 moved the value at 300 K by under 2%. Twice the atoms moved Al₂O₃'s by 2%, and SiO₂'s by −1 ± 8%. VASP's force constants, with our own sum, agreed within 3% in two cells.", "cautions": ["Some of these results are doubtful; see the notes after them."], "at_300_k_w_per_m_k": 0.682, "its_standard_error_over_the_cells": 0.02, "by_cell_at_300_k_w_per_m_k": {"1": 0.617, "2": 0.653, "3": 0.717, "4": 0.716, "5": 0.712, "6": 0.676}, "thermal_diffusivity_at_300_k_mm2_per_s": 0.323, "by_temperature_w_per_m_k": {"100 K": 0.335, "150 K": 0.464, "200 K": 0.558, "250 K": 0.629, "300 K": 0.682, "400 K": 0.754, "500 K": 0.797, "600 K": 0.825}, "notes_on_the_results": {"cautions": ["In cell 3, some interpolated modes away from Γ are imaginary, and are left out."]}}, "minimum_thermal_conductivity": {"method": "Cahill and Pohl's formula, for comparison, with the speeds of sound from Voigt's averages of VASP's r²SCAN+rVV10 elastic constants. For those a learned potential proposed how the ions follow a strain.", "known_error": "For about 75 oxides and nitrides, the value at 300 K was a median 1.0 times the measured one, and 0.7 to 1.6 for eight in ten. Such cells' Young's moduli average about a fifth under the measured ones, so the speeds are probably a tenth low.", "longitudinal_and_transverse_speeds_km_per_s": [4.93, 2.74], "at_300_k_w_per_m_k": 0.94, "at_high_temperature_w_per_m_k": 1.0}, "thermodynamics": {"method": "Our harmonic sums over the same r²SCAN+rVV10 modes of our DFT code, at constant volume.", "known_error": "They weren't checked against measurements. They leave out anharmonicity, expansion, the glass transition and the configurational entropy.", "heat_capacity_j_per_g_k": {"100 K": 0.161, "150 K": 0.247, "200 K": 0.318, "250 K": 0.375, "300 K": 0.421, "400 K": 0.486, "500 K": 0.527, "600 K": 0.553}, "vibrational_entropy_at_300_k_j_per_k_and_mole_of_atoms": 16.7, "zero_point_energy_mev_per_atom": 87.1}, "vibrations": {"method": "Our sums over the same harmonic r²SCAN+rVV10 modes and Allen–Feldman diffusivities of our DFT code, with the cells pooled. A participation ratio is 1 where all atoms share a mode's energy equally.", "known_error": "They weren't checked against measurements. In four cells of various glasses, VASP's wavenumbers agreed within about 5 cm⁻¹ (root mean square). So small a cell describes the lowest band poorly, and overstates a localised mode's participation ratio.", "columns": ["per cent of the modes", "their mean diffusivity in mm²/s", "per cent of the conductivity at 300 K", "their mean participation ratio at Γ", "per cent of the infrared intensity at Γ, by the Born charges of every cell"], "by_wavenumber_per_cm": {"0 to 100": [7.5, 0.571, 19.7, 0.19, 0.4], "100 to 200": [14.7, 0.395, 25.8, 0.35, 2.4], "200 to 300": [14.1, 0.324, 18.8, 0.4, 5.0], "300 to 400": [12.6, 0.273, 12.8, 0.38, 9.0], "400 to 500": [11.5, 0.243, 8.9, 0.35, 11.2], "500 to 600": [9.6, 0.229, 6.0, 0.29, 11.0], "600 to 700": [7.1, 0.229, 3.6, 0.23, 11.3], "700 to 800": [5.7, 0.193, 1.9, 0.19, 9.2], "800 to 900": [4.8, 0.134, 0.9, 0.11, 10.4], "900 to 1000": [5.2, 0.143, 0.8, 0.12, 11.3], "1000 to 1100": [4.7, 0.181, 0.7, 0.1, 12.1], "1100 to 1200": [2.5, 0.196, 0.3, 0.07, 6.5], "1200 to 1300": [0.1, 0.065, 0.0, 0.02, 0.1]}}, "dielectric_response": {"method": "Perturbation theory in r²SCAN+rVV10 by our DFT code, on a shifted 2×2×2 mesh, with the ions' part from the harmonic modes at Γ. One soft mode can dominate that part in a cell, so these are medians over every cell.", "known_error": "These weren't themselves checked against measurements. In 356 oxide cells both constants were a median 2% above those of a method in VASP, whose static constant erred by about 25% against measured oxides. That one was 1.6 to 1.8 times too high for five of nine films with much La or Zr, and only 0.4 to 0.6 of the four highest measured constants, those of Nb₂O₅, SrTa₂O₆, LaLuO₃ and a bismuth borate.", "electronic_dielectric_constant": 3.02, "static_dielectric_constant": 8.59, "mean_born_charges_e": {"Al": 2.89, "Hf": 4.54, "O": -1.96, "Si": 3.39}}, "run_times": ["r²SCAN+rVV10 relaxation, perturbation theory with a field and Allen–Feldman sums in our DFT code, 6 runs (98 to 103 atoms): 533 to 700 s each on 16 vCPUs (AMD EPYC)."]}